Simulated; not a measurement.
{"formula": "FeBO3", "space_group": "R-3c", "property": "the optical frequencies, with the atoms that move in each", "method": {"name": "lattice dynamics at Γ, starting from the crystal as relaxed in r²SCAN+U (U = 2.5 eV on Fe)", "program": "our DFT code", "run_in": "r²SCAN+U", "as_run": ["Our DFT code calculated the vibrations at Γ from displacements in r²SCAN+U, for the relaxed crystal, in its magnetic order."], "in_general": "The harmonic frequencies at the zone centre of the primitive cell are calculated in the ground state's own method and magnetic order, for a metal or an insulator. They leave out the longitudinal shift, anharmonicity and the rest of the zone, so they can't show that a crystal is stable. Against 15 or more crystals' measurements, r²SCAN's and HSE06's highest frequency was typically 2 or 3% off, more if soft. Our DFT code gives the force constants, or VASP the forces on displaced atoms, from which our own scripts take them. The scripts impose the crystal's symmetry and the acoustic sum rule, and find the modes."}, "notes": ["Our DFT code calculated the vibrations at Γ from displacements in r²SCAN+U, for the relaxed crystal, in its magnetic order."], "structure": {"cell": {"a": 4.633, "c": 14.535}, "sites": [["Fe", "6b", 0, 0, 0], ["B", "6a", 0, 0, 0.25], ["O", "18e", 0.2972, 0, 0.25]], "relaxed_in": "r²SCAN+U (U = 2.5 eV on Fe)", "starting_structure": "a measured one from the Crystallography Open Database"}, "values": {"lowest_optical_vibration_at_Γ_in_cm⁻¹": 222, "highest_vibration_at_Γ_without_the_longitudinal_shift_in_cm⁻¹": 1227}, "notes_on_the_results": {"notes": ["Optical vibrations at Γ in cm⁻¹, each with the element that has the largest share of its kinetic energy: 222 (×2, 68% Fe), 232 (49% O), 268 (×2, 51% O), 270 (×2, 86% O), 326 (100% Fe), 344 (×2, 61% O), 363 (81% O), 387 (×2, 98% O), 400 (86% O), 496 (76% O), 635 (×2, 92% O), 653 (×2, 91% O), 692 (77% B), 735 (57% B), 929 (100% O), 935 (100% O), 1210 (×2, 75% B), 1227 (×2, 76% B). In a polar crystal these are the transverse frequencies.", "Each element's frequency in cm⁻¹, if one of its atoms moved in every primitive cell, all in step, with the other atoms held, as a root mean square over sites and directions: Fe 250, B 950 and O 586. The root mean square of all the frequencies at Γ, with the three acoustic ones as zero, is 632 cm⁻¹."]}, "run_times": {"this_calculation": ["Our DFT code, r²SCAN+U finite-difference Γ-point phonons with their ground state (10 atoms, 196 k-points, spin-polarised): 89 s on 16 vCPUs (AMD EPYC)."]}}